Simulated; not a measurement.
{"formula": "KYP2O7", "space_group": "Cmcm", "property": "relaxed structure and formation energy", "method": {"name": "r²SCAN", "program": "dft", "known_error": "On oxides and halides in our tests, it missed measured formation enthalpies by 0.07 eV per atom and volumes by 1% on average. Its competing phases and elements may have used any of our builds. Put on one zero, their energies agreed within 0.13 meV per atom in nine of ten, but about one magnetic run in fifty ended in another state."}, "notes": ["A learned potential took the relaxation's first steps, and DFT finished it. No distortion of lower symmetry was looked for, except any that an order of spins or orbitals brings, so the crystal may be unstable against one.", "The hull is built from a list of measured and predicted phases of these elements, in the same method. Most of those were relaxed by a learned potential and then loosely by DFT, which in a few left the potential's cell as it was.", "In our tests the cohesive energies of 22 transition metals missed by 0.4 eV per atom on average, and a compound carries its elements' errors in proportion.", "A label such as O1 counts that element's sites, in the structure's order.", "The formation energy is relative to bcc K, hcp Y (ferromagnetic in r²SCAN, unlike the real metal; the moments lower that metal by about 40 meV per Y atom), black P (measured enthalpies usually start from red P or else from white P, which lies higher) and O₂ molecules.", "The gap in r²SCAN is typically 20 to 30% too narrow, by our tests."], "caution": "Some of these results are doubtful; see the notes after them.", "values": {"formation_energy_eV_per_atom": -2.901, "energy_above_hull_meV_per_atom": 14, "cohesive_energy_eV_per_atom": 5.78, "band_gap_eV": 6.03, "gap_is_direct": true, "least_direct_gap_eV": 6.03, "density_g_per_cm3": 3.1, "volume_Å3_per_atom": 14.68, "magnetic_order": "none", "dimensions_of_bonding": 3, "is_polar": false, "nearest_neighbours_Å": {"P–O": 1.51, "Y–O": 2.21, "K–O": 2.97}, "neighbours": {"K": "10 O (2 at 2.97, 4 at 3.03 and 4 at 3.21 Å) [7 more O at 3.75 to 3.83 Å]", "Y": "6 O (2 at 2.21 and 4 at 2.26 Å) [YO₆ octahedron]", "P": "4 O (1 at 1.51, 2 at 1.52 and 1 at 1.63 Å)", "O1": "2 P at 1.63 Å (129° apart) and 2 K at 2.97 Å", "O2": "1 P at 1.51 Å and 1 Y at 2.21 Å", "O3": "1 P at 1.52 Å, 1 Y at 2.26 Å and 2 K at 3.03 and 3.21 Å"}, "shortest_distances_of_other_pairs_Å": {"K–P": 3.46}, "lowest_mixture_of_other_formulas": [{"formula": "YPO4", "space_group": "I4_1/amd", "share_of_atoms": 0.545, "formation_energy_eV_per_atom": -3.301, "structure_is_from": "the Materials Project"}, {"formula": "KPO3", "space_group": "P2_1/c", "share_of_atoms": 0.455, "formation_energy_eV_per_atom": -2.45, "structure_is_from": "the Materials Project"}], "energy_above_that_mixture_meV_per_atom": 14}, "structure": {"cell": {"a": 5.744, "b": 9.21, "c": 12.212}, "sites": [["K", "4c", 0, 0.3027, 0.25], ["Y", "4a", 0, 0, 0], ["P", "8f", 0, 0.3574, 0.6293], ["O", "4c", 0, 0.719, 0.25], ["O", "8f", 0, 0.2301, 0.552], ["O", "16h", 0.2197, 0.4486, 0.6242]], "relaxed_in": "r²SCAN", "before_relaxation": {"source": "a calculated one from the Materials Project", "space_group": "Cmcm", "cell": {"a": 5.727, "b": 9.188, "c": 12.137}, "sites": [["K", "4c", 0, 0.304, 0.25], ["Y", "4a", 0, 0, 0], ["P", "8f", 0, 0.3569, 0.6292], ["O", "4c", 0, 0.7197, 0.25], ["O", "8f", 0, 0.2302, 0.5514], ["O", "16h", 0.2195, 0.4482, 0.6243]]}}, "notes_on_the_results": {"notes": ["In a separate calculation of its elastic constants at 0 K, a strain lowered the structure's energy, so it came out mechanically unstable. These values are for it undistorted.", "Through its 6 O, Y shares corners with 6 P. Through its 4 O, P shares corners with 3 Y and 1 P (P–O–P 129°). That count leaves out K.", "Another structure of this formula, one from the Materials Project in space group P2_1/c, lies 4 meV per atom below the crystal, which counts as a tie, and its volume is about 6% larger.", "The relaxed crystal is itself among the listed phases, one from the Materials Project, and the Materials Project or the COD lists a sample in its space group.", "No moments survive from a start with parallel spins.", "The band gap is direct, at Γ."]}, "run_times": {"relaxation_and_ground_state": ["The learned potential PET-MAD, first guess at the structure, which DFT may not use (22 atoms): 12 s on 4 vCPUs (Intel Xeon).", "r²SCAN single point (22 atoms, 32 k-points, spin-polarised): 12 s on 4 vCPUs (AMD EPYC).", "r²SCAN single point (22 atoms, 147 k-points): 9 s on 16 vCPUs (AMD EPYC).", "r²SCAN relaxation (22 atoms, 32 k-points, 5 steps): 10 s on 16 vCPUs (AMD EPYC).", "r²SCAN single point with band energies (22 atoms, 32 k-points, bands at 58 k-points): 9 s on 16 vCPUs (AMD EPYC).", "r²SCAN single point with band energies (22 atoms, 32 k-points, bands at 4 k-points): 9 s on 4 vCPUs (AMD EPYC).", "Together these used 9.7 vCPU-minutes."]}}